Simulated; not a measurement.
{"formula": "Sr2GaSi3", "space_group": "Fmmm", "property": "plasma frequency and Fermi velocity", "method": {"name": "r²SCAN", "program": "The DFT code and BoltzTraP2 26.3.1", "known_error": "In our tests on 28 metals, its plasma frequencies missed the measured ones by 13% in the median and were mostly too high, most of all in the magnets Fe and FeSn, at 1.7 and 2.6 times the measured."}, "notes": ["BoltzTraP2 interpolated the bands from 911 irreducible k-points. The sums over the Fermi surface are at 300 K, without spin–orbit coupling. The plasma frequency is Drude's, unscreened. All electrons are taken to have one mean free path λ, which isn't calculated. Correlations that make electrons heavier are left out."], "values": {"plasma_frequency_eV": 4.21, "rms_fermi_velocity_1e5_m_per_s": 6.05, "resistivity_times_mean_free_path_1e-16_ohm_m2": 17.7, "lowest_plasma_frequency_eV": 2.85, "highest_plasma_frequency_eV": 4.75, "resistivity_times_mean_free_path_along_best_axis_1e-16_ohm_m2": 14.3, "resistivity_times_mean_free_path_along_worst_axis_1e-16_ohm_m2": 32.9}, "structure": {"cell": {"a": 8.243, "b": 9.431, "c": 14.284}, "sites": [["Sr", "8f", 0.25, 0.25, 0.25], ["Sr", "8h", 0, 0.2476, 0], ["Ga", "8i", 0, 0, 0.3335], ["Si", "8i", 0, 0, 0.1649], ["Si", "16n", 0.2474, 0, 0.0824]], "relaxed_in": "r²SCAN", "starting_structure": "a calculated one from the Alexandria database"}, "ground_state": {"method": "r²SCAN", "program": "dft", "energy_above_hull_meV_per_atom": 30, "magnetic_order": "none"}, "notes_on_the_results": {"notes": ["The plasma frequency is 4.75 eV along c, 4.73 along a and 2.85 along b, with a root mean square of 4.21. On their own k-mesh, these sums have 0.43 states per eV and atom at the Fermi level.", "The resistivity times λ is 14.3 × 10⁻¹⁶ Ω m² along c, 14.4 along a and 32.9 along b, with a harmonic mean of 17.7."]}, "run_times": {"this_property": ["r²SCAN single point with band energies, 7 runs (12 atoms, 189 k-points): from 8 s (bands at 58 k-points) to 24 s (bands at 911 k-points) on 16 vCPUs, summing to 2.1 min.", "BoltzTraP2, band interpolation and Boltzmann transport, 4 runs (12 atoms, 8 bands): from 3 s (58 irreducible k-points) to 8 s (911 irreducible k-points) on 4 vCPUs (AMD EPYC), summing to 22 s.", "Together these used 35 vCPU-minutes."]}}